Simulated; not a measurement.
{"formula": "NbFe2", "space_group": "Fd-3m", "property": "relaxed structure and formation energy", "method": {"name": "r²SCAN", "program": "dft", "known_error": "On magnetic metals in our tests, it missed measured formation enthalpies by 0.08 eV per atom and volumes by 2% on average. Its competing phases and elements may have used any of our builds. Put on one zero, their energies agreed within 0.13 meV per atom in nine of ten, but about one magnetic run in fifty ended in another state."}, "notes": ["A learned potential took the relaxation's first steps, and DFT finished it. No distortion of lower symmetry was looked for, except any that an order of spins or orbitals brings, so the crystal may be unstable against one.", "The hull is built from a list of measured and predicted phases of these elements, in the same method. Most of those were relaxed by a learned potential and then loosely by DFT, which in a few left the potential's cell as it was.", "In our tests the cohesive energies of 22 transition metals missed by 0.4 eV per atom on average, and a compound carries its elements' errors in proportion.", "The states at the Fermi level are averaged over about 0.1 eV.", "The formation energy is relative to bcc Nb and ferromagnetic bcc Fe.", "The relaxed crystal is itself among the listed phases, one from the Materials Project.", "r²SCAN puts the magnetic metals Cr, Fe and Co too low in energy beside many of their compounds, so one that has been made can seem unstable, most of all where that element is among its competing phases. In our tests, the formation energies of CoSb, Co₂P, Zr₂Co, HfCo₂, FeGe, FeSi and Cr₃Si lay about 0.1 to 0.2 eV per atom above measured ones, but those of Pt's alloys with Cr or Fe (CrPt₃, FePt, FePt₃ and Fe₃Pt) lay about as far below.", "r²SCAN can give a metal moments that are too large, or that the real one lacks, and can choose the wrong order."], "values": {"formation_energy_eV_per_atom": -0.019, "energy_above_hull_meV_per_atom": 8, "cohesive_energy_eV_per_atom": 5.27, "band_gap_eV": 0.0, "states_at_fermi_level_per_eV_per_atom": 1.07, "unenhanced_sommerfeld_coefficient_mJ_per_K2_per_mol_of_atoms": 2.53, "density_g_per_cm3": 8.29, "volume_Å3_per_atom": 13.66, "magnetic_order": "ferromagnetic", "kind_of_order_is_decided_in_this_method": true, "net_moment_μB_per_formula_unit": 4.44, "dimensions_of_bonding": 3, "is_polar": false, "nearest_neighbours_Å": {"Fe–Fe": 2.44, "Nb–Fe": 2.86}, "neighbours": {"Nb": "12 Fe at 2.86 Å and 4 Nb at 2.99 Å", "Fe": "6 Fe at 2.44 Å and 6 Nb at 2.86 Å [icosahedron]"}, "lowest_mixture_of_other_formulas": [{"formula": "Nb6Fe7", "space_group": "R-3m", "share_of_atoms": 0.565, "formation_energy_eV_per_atom": -0.033, "structure_is_from": "the Materials Project"}, {"formula": "NbFe5", "space_group": "F-43m", "share_of_atoms": 0.435, "formation_energy_eV_per_atom": -0.019, "structure_is_from": "Alexandria"}], "energy_above_that_mixture_meV_per_atom": 8}, "measured": ["Measured on Fe2Nb (C14 Laves (MgZn2 type), P63/mmc): formation enthalpy -40.8 kJ/mol (drop solution calorimetry).", "Measured on NbFe2 (P63/mmc): formation enthalpy -61.505 kJ/mol, or -0.21249 eV/atom (298 K).", "Measured on NbFe2 (P63/mmc): formation enthalpy -11.1 kcal/mol, or -0.16 eV/atom (298 K)."], "structure": {"origin_choice": 2, "cell": {"a": 6.895}, "sites": [["Nb", "8a", 0.125, 0.125, 0.125], ["Fe", "16d", 0.5, 0.5, 0.5]], "relaxed_in": "r²SCAN", "before_relaxation": {"source": "a calculated one from the Materials Project", "space_group": "Fd-3m", "origin_choice": 2, "cell": {"a": 6.91}, "sites": [["Nb", "8a", 0.125, 0.125, 0.125], ["Fe", "16d", 0.5, 0.5, 0.5]]}}, "notes_on_the_results": {"notes": ["Another structure of this formula, one from the Materials Project in space group P6_3/mmc, lies 5 meV per atom below the crystal. That structure has a formation energy of −0.024 eV per atom and 13.7 Å³ per atom, and is listed with 12 atoms in its primitive cell. On its own mesh of k-points, that structure's gap is zero in r²SCAN."]}, "run_times": {"relaxation_and_ground_state": ["r²SCAN single point, 8 runs: from 3 s (6 atoms, 5×5×5 k-mesh, spin-polarised) to 39 s (12 atoms, 256 k-points, spin-polarised, light settings) on 4 vCPUs, summing to 2.4 min.", "r²SCAN single point (12 atoms, 500 k-points, spin-polarised): 19 s on 16 vCPUs (AMD EPYC).", "r²SCAN relaxation, 3 runs (spin-polarised): from 11 s (6 atoms, 8×8×8 k-mesh, 6 steps) to 82 s (12 atoms, 256 k-points, 6 steps) on 4 vCPUs (Intel Xeon), summing to 1.8 min.", "r²SCAN single point with band energies (6 atoms, 10×10×10 k-mesh, bands at 108 k-points, spin-polarised): 19 s on 4 vCPUs (Intel Xeon 6975P-C).", "Together these used 23 vCPU-minutes."]}}